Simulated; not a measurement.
{"material": "amorphous Ba₀.₉Hf₀.₁O₁.₁ on Ge", "family": "amorphous insulators on silicon, germanium and other cubic channels", "design": {"channel": "Ge", "host": "Ba", "guest": "Hf", "share": 0.1, "nitrogen": 0}, "what": "one cell of amorphous Ba₀.₉Hf₀.₁O₁.₁", "formula": "Ba39Hf4O47", "method": "Quenched from the melt with the learned potential PET-MAD, which also gave the vibrations, and relaxed with its cell in r²SCAN (our DFT code). The gap with vibrations is from one snapshot, so its difference from the gap at rest is noisy. A gap is at Γ. It passes over one filled level for every 20 anions, and up to as many empty ones that are spread over fewer than ten atoms. The optical permittivity is from r²SCAN in VASP.", "check_against_measurements": {"summary": "This method failed its check, against internal photoemission from one group on 12 channels and photoemission from seven groups on silicon. Between channels, a change in the insulator's conduction edge over the channel's valence edge was 0.68 eV off (root mean square), where 0.5 was allowed and predicting no change gives 0.70. A change of insulator was 0.69 eV off for electrons, against 0.64, and 0.87 for holes, against 0.92. Without silica, both were about twice as far off as predicting no change. Against internal photoemission, the conduction edges of insulators other than silica lay 0.5 eV too low on silicon, on average, and 0.5 eV too high on germanium. Barriers for holes were 0.7 eV too high on average, and Al₂O₃'s and HfO₂'s on silicon 0.9 to 2.3 eV too high. Nine of the alloy channels weren't compared, SiGe among them. The channel's gap, which the barrier for electrons subtracts, is unchecked, as are the density, the permittivity and the bonds.", "properties": {}}, "caveats": ["By our own rule, a cell is partly crystallised if its cations' strongest Bragg peak is over half a perfect crystal's. Glassy ones have 0.15 to 0.4 of it, and some lie between.", "The hybrid's gaps of these glasses can miss those of real films by about 2 eV either way. Silica's is 9.9 eV against a measured 8.9 (Afanas'ev and Stesmans, 2000)."], "quench_ps": 13.8, "partly_crystallised": false, "gap_ev": {"r2scan": 2.088, "hse06": 2.881, "dielectric_dependent_pbe0": 3.962, "dielectric_dependent_pbe0_with_vibrations": 3.833}, "cations": {"Ba": {"anions_around": 4.949, "median_bond_angstrom": 2.668}, "Hf": {"anions_around": 4.5, "median_bond_angstrom": 2.003}}, "largest_force_left_ev_angstrom": 0.029, "structure_from_learned_potential": {"lattice_angstrom": [[13.317, 0.0, 0.0], [0.0, 13.317, 0.0], [0.0, 0.0, 13.317]], "sites_fractional": [["Ba", 0.7374, 0.0185, 0.0338], ["Ba", 0.7517, 0.6833, 0.5395], ["Ba", 0.7382, 0.8385, 0.2809], ["O", 0.5959, 0.1348, 0.9463], ["Ba", 0.5164, 0.0046, 0.8021], ["Ba", 0.3622, 0.7355, 0.6134], ["O", 0.6253, 0.0067, 0.654], ["O", 0.4076, 0.5229, 0.3224], ["Ba", 0.6634, 0.1019, 0.3205], ["Ba", 0.2647, 0.0147, 0.6381], ["Ba", 0.8596, 0.6448, 0.9621], ["Ba", 0.267, 0.6223, 0.3935], ["O", 0.6491, 0.4275, 0.218], ["O", 0.4873, 0.2029, 0.2511], ["Ba", 0.195, 0.3726, 0.9649], ["Ba", 0.0229, 0.8201, 0.3828], ["O", 0.7569, 0.492, 0.5318], ["Ba", 0.5267, 0.9416, 0.5108], ["O", 0.5542, 0.6023, 0.1154], ["O", 0.1885, 0.6063, 0.5786], ["O", 0.4412, 0.6014, 0.736], ["Hf", 0.6785, 0.5147, 0.0933], ["Ba", 0.7836, 0.4968, 0.3307], ["Hf", 0.212, 0.7939, 0.1429], ["O", 0.7808, 0.1655, 0.1558], ["Ba", 0.919, 0.1006, 0.2902], ["Ba", 0.265, 0.5366, 0.7455], ["O", 0.963, 0.0618, 0.0436], ["O", 0.2712, 0.3588, 0.7836], ["Ba", 0.6192, 0.7696, 0.0315], ["O", 0.9751, 0.4325, 0.35], ["Ba", 0.0158, 0.552, 0.488], ["Ba", 0.8438, 0.3172, 0.5434], ["O", 0.4064, 0.3818, 0.024], ["Ba", 0.0281, 0.5427, 0.1896], ["O", 0.8129, 0.1671, 0.4367], ["O", 0.4228, 0.7695, 0.4451], ["Ba", 0.3595, 0.5392, 0.1335], ["O", 0.7593, 0.2221, 0.6702], ["O", 0.0617, 0.2007, 0.2046], ["O", 0.1015, 0.7131, 0.0743], ["O", 0.1891, 0.4293, 0.1685], ["Ba", 0.5184, 0.6739, 0.3043], ["Ba", 0.7881, 0.0371, 0.5788], ["O", 0.271, 0.8823, 0.0443], ["O", 0.9057, 0.9151, 0.2652], ["O", 0.4754, 0.3693, 0.5531], ["Hf", 0.3928, 0.1385, 0.3652], ["Hf", 0.136, 0.6357, 0.9497], ["Ba", 0.3491, 0.7916, 0.8858], ["O", 0.3309, 0.0568, 0.2526], ["Ba", 0.9654, 0.8826, 0.0895], ["Ba", 0.2853, 0.8965, 0.37], ["O", 0.673, 0.3983, 0.0009], ["O", 0.3146, 0.2613, 0.3904], ["O", 0.1397, 0.8856, 0.2273], ["O", 0.9322, 0.718, 0.5292], ["O", 0.3155, 0.7264, 0.2202], ["O", 0.3446, 0.0391, 0.4717], ["Ba", 0.5138, 0.5008, 0.9053], ["Ba", 0.3189, 0.2918, 0.6017], ["O", 0.7007, 0.6682, 0.3674], ["O", 0.3965, 0.1479, 0.7013], ["Ba", 0.0835, 0.7573, 0.6443], ["Ba", 0.6114, 0.2614, 0.1125], ["Ba", 0.504, 0.3753, 0.3662], ["Ba", 0.4498, 0.9996, 0.098], ["O", 0.1327, 0.7107, 0.8256], ["Ba", 0.1634, 0.0635, 0.1063], ["O", 0.6184, 0.949, 0.1672], ["O", 0.2644, 0.1891, 0.0107], ["O", 0.5615, 0.3577, 0.7844], ["Ba", 0.1304, 0.3246, 0.3167], ["O", 0.4958, 0.8802, 0.9478], ["O", 0.3676, 0.8881, 0.722], ["Ba", 0.5743, 0.4854, 0.6461], ["O", 0.6968, 0.9423, 0.432], ["O", 0.2739, 0.5887, 0.9534], ["Ba", 0.7048, 0.2699, 0.8503], ["O", 0.6882, 0.6032, 0.9573], ["Ba", 0.3297, 0.2748, 0.1598], ["O", 0.5252, 0.133, 0.4431], ["Ba", 0.4039, 0.2434, 0.8734], ["O", 0.1767, 0.8644, 0.5276], ["O", 0.8186, 0.5572, 0.1315], ["Ba", 0.5693, 0.2027, 0.6182], ["O", 0.0498, 0.5197, 0.955], ["O", 0.0837, 0.6476, 0.3366], ["Ba", 0.9328, 0.2341, 0.071], ["O", 0.8044, 0.8176, 0.0248]]}, "structure_after_r2scan": {"lattice_angstrom": [[13.131, 0.824, 0.291], [0.824, 13.154, -0.339], [0.291, -0.339, 13.145]], "sites_fractional": [["Ba", 0.7385, 0.0011, 0.0386], ["Ba", 0.7235, 0.773, 0.5403], ["Ba", 0.754, 0.78, 0.238], ["O", 0.6144, 0.1356, 0.9353], ["Ba", 0.5509, 0.9895, 0.8], ["Ba", 0.3517, 0.7529, 0.6023], ["O", 0.6625, 0.9506, 0.6412], ["O", 0.4162, 0.54, 0.3289], ["Ba", 0.6839, 0.0564, 0.3232], ["Ba", 0.2608, 0.0374, 0.6829], ["Ba", 0.8648, 0.6172, 0.9277], ["Ba", 0.233, 0.5907, 0.3772], ["O", 0.6464, 0.4328, 0.2089], ["O", 0.477, 0.1826, 0.2353], ["Ba", 0.202, 0.3745, 0.9466], ["Ba", 0.9632, 0.8422, 0.3785], ["O", 0.6744, 0.3751, 0.4872], ["Ba", 0.5005, 0.9764, 0.5402], ["O", 0.5549, 0.6071, 0.1018], ["O", 0.1718, 0.622, 0.5774], ["O", 0.4403, 0.6254, 0.744], ["Hf", 0.6911, 0.5054, 0.0846], ["Ba", 0.765, 0.4804, 0.3461], ["Hf", 0.2036, 0.8132, 0.1683], ["O", 0.7696, 0.1452, 0.1663], ["Ba", 0.9451, 0.0657, 0.2512], ["Ba", 0.2924, 0.5224, 0.7064], ["O", 0.9779, 0.0592, 0.0278], ["O", 0.266, 0.3501, 0.7755], ["Ba", 0.6242, 0.7605, 0.0112], ["O", 0.9518, 0.4182, 0.4259], ["Ba", 0.9897, 0.5855, 0.5119], ["Ba", 0.8491, 0.2749, 0.5095], ["O", 0.423, 0.38, 0.0322], ["Ba", 0.0195, 0.5616, 0.1842], ["O", 0.8488, 0.102, 0.4233], ["O", 0.4297, 0.8223, 0.4564], ["Ba", 0.3783, 0.5507, 0.1387], ["O", 0.7796, 0.1883, 0.6621], ["O", 0.0477, 0.2243, 0.1936], ["O", 0.1225, 0.712, 0.0975], ["O", 0.1866, 0.4594, 0.223], ["Ba", 0.5095, 0.6934, 0.3155], ["Ba", 0.8264, 0.005, 0.586], ["O", 0.269, 0.8821, 0.062], ["O", 0.8874, 0.8909, 0.1982], ["O", 0.4326, 0.4108, 0.5745], ["Hf", 0.3877, 0.146, 0.3613], ["Hf", 0.1501, 0.645, 0.9576], ["Ba", 0.3575, 0.7968, 0.8775], ["O", 0.318, 0.0562, 0.2662], ["Ba", 0.9775, 0.8699, 0.024], ["Ba", 0.2582, 0.9276, 0.4001], ["O", 0.7387, 0.3663, 0.0133], ["O", 0.3115, 0.2829, 0.3822], ["O", 0.1164, 0.9173, 0.251], ["O", 0.9171, 0.7762, 0.5645], ["O", 0.2972, 0.7414, 0.2567], ["O", 0.3205, 0.0849, 0.4909], ["Ba", 0.5085, 0.5124, 0.8975], ["Ba", 0.3248, 0.2689, 0.5962], ["O", 0.6869, 0.6543, 0.3929], ["O", 0.4405, 0.1346, 0.6961], ["Ba", 0.0739, 0.7853, 0.6692], ["Ba", 0.6059, 0.2647, 0.1146], ["Ba", 0.5037, 0.3756, 0.3809], ["Ba", 0.4456, 0.0001, 0.1108], ["O", 0.115, 0.746, 0.8599], ["Ba", 0.1653, 0.0791, 0.0888], ["O", 0.6213, 0.9145, 0.1617], ["O", 0.2797, 0.1933, 0.0025], ["O", 0.5737, 0.3599, 0.7747], ["Ba", 0.109, 0.324, 0.3348], ["O", 0.4953, 0.8831, 0.9438], ["O", 0.3867, 0.9, 0.7211], ["Ba", 0.5774, 0.4942, 0.6324], ["O", 0.7566, 0.8862, 0.4075], ["O", 0.2887, 0.5787, 0.9369], ["Ba", 0.7246, 0.2586, 0.843], ["O", 0.6924, 0.567, 0.9371], ["Ba", 0.3202, 0.2927, 0.1632], ["O", 0.5203, 0.1392, 0.4399], ["Ba", 0.4335, 0.24, 0.8741], ["O", 0.188, 0.8966, 0.5878], ["O", 0.8109, 0.5694, 0.1305], ["Ba", 0.5939, 0.2238, 0.6073], ["O", 0.0588, 0.5402, 0.9629], ["O", 0.028, 0.6583, 0.3476], ["Ba", 0.8993, 0.2409, 0.0744], ["O", 0.8131, 0.8002, 0.9739]]}, "run_times": ["r²SCAN and HSE06 on the channel's crystal in our DFT code (8 atoms): 44 s on 16 vCPUs (Intel Xeon).", "melt, quench and vibrations of the glass with PET-MAD, 6 runs (90 atoms): 1,474 to 1,768 s each on 4 vCPUs (AMD EPYC).", "r²SCAN relaxation of the glass in our DFT code, 6 runs (90 atoms): 145 to 684 s each on 16 vCPUs (AMD EPYC).", "levels of the glass in our DFT code, once with HSE06 and twice with dielectric-dependent PBE0, 6 runs (90 atoms): 370 to 619 s each on 16 vCPUs (AMD EPYC, Intel Xeon).", "melt and quench of the insulator on the channel with PET-MAD, 10 runs (213 atoms): 721 to 1,170 s each on 16 vCPUs (AMD EPYC).", "r²SCAN relaxation of the stack in our DFT code, 10 runs (213 atoms): 396 to 1,204 s each on 16 vCPUs (AMD EPYC, Intel Xeon)."]}